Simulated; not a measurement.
{"formula": "CeAg3Br7", "space_group": "Cm", "property": "refractive index and optical absorption", "method": {"name": "r²SCAN+rVV10 by independent particles, moved to HSE06's gap, without excitons, local fields, phonons or spin–orbit coupling", "program": "dft", "known_error": "In our tests on 54 crystals with direct gaps over 1.2 eV, it missed the refractive index measured below the gap by 3% on average, while Abbe numbers were about a quarter too high, and absorption near the edge was often only half the measured."}, "notes": ["The onsets share the error of HSE06's gap. In our three tests on gaps that end in an empty f level, HSE06 without spin–orbit coupling lay 0 to 1.1 eV above the measured optical gap.", "Coordinates of k are in the reciprocal axes of the conventional cell.", "The remaining notes are on the crystal's structure and ground state.", "r²SCAN leaves the 4f electron of trivalent Ce at the Fermi level, which can make an insulator a metal. A partly filled 4f shell has several states in r²SCAN, and a calculation can end in one that is up to 0.1 eV per atom above the lowest.", "r²SCAN+rVV10 puts Cu's and Ag's filled d levels too high, so such a compound's gap is typically 1 to 2 eV too narrow, and can close."], "caution": "Some of these results are doubtful; see the notes after them.", "structure": {"cell": {"a": 13.035, "b": 7.827, "c": 9.54, "beta": 134.17}, "sites": [["Ag", "2a", 0, 0, 0], ["Ag", "4b", 0.0245, 0.2817, 0.6055], ["Ce", "2a", 0.522, 0, 0.0988], ["Br", "2a", 0.4283, 0, 0.7315], ["Br", "2a", 0.5843, 0, 0.4547], ["Br", "2a", 0.9739, 0, 0.6966], ["Br", "4b", 0.2214, 0.2444, 0.2361], ["Br", "4b", 0.3218, 0.2596, 0.9584]], "relaxed_in": "r²SCAN+rVV10", "starting_structure": "a calculated one from the Alexandria database"}, "values": {"refractive_index_at_long_wavelengths": 2.29, "electronic_permittivity": 5.25, "refractive_index_at_589_nm": 2.1, "refractive_index_at_589_nm_by_polarisation": {"along b": 1.95, "perpendicular to the ab plane": 2.09, "along a": 2.26}, "birefringence_at_long_wavelengths": 0.073, "birefringence_at_589_nm": 0.313, "abbe_number": null, "onset_of_direct_absorption_at_1_per_μm_eV": 1.26, "onset_above_band_gap_eV": 0.08, "onset_of_direct_absorption_at_10_per_μm_eV": 1.5, "direct_absorption_at_589_nm_per_μm": 13, "efficiency_of_an_ideal_solar_cell_0.5_μm_thick_by_direct_absorption_percent": 30.5}, "ground_state": {"method": "r²SCAN+rVV10", "program": "dft", "energy_above_hull_meV_per_atom": 79, "magnetic_order": "none"}, "notes_on_the_results": {"notes": ["Every transition is moved up by 0.82 eV, which makes the least direct gap 1.18 eV, as in HSE06. That is also its band gap.", "The transition across r²SCAN+rVV10's least direct gap, at a point near k = (0.27, 0, 0.19), is forbidden or nearly so: its Kane energy 2|p|²/m is under 0.01 eV. No transition at that point up to 3.0 eV higher has a mean Kane energy of 1 eV.", "The polarisations' onsets lie close together: their spread, from where one reaches 1 per μm to where all do, is 0.07 eV.", "Up to 8 eV, the mean ε₂, smoothed by 0.1 eV, has peaks of 3.1 at 1.5 eV, 1.9 at 3.0 eV and 3.4 at 5.9 eV.", "Light of 589 nm lies above the direct gap, so the index there is the real part of a complex one, which we haven't tested and which can change fast with the wavelength. The mean index doesn't rise from 656 nm to 486, where it is 2.28 and 2.09, so it has no Abbe number.", "Sunlight (AM1.5G) offers 41.2 mA/cm² above the band gap of 1.18 eV, of which a film 500 nm thick on a mirror, with no reflection at its front, absorbs 37.7. With only the radiative loss of a perfect absorber with that gap, a film's efficiency would be 30.5%. That is as uncertain as the absorption near the edge.", "The shift exceeds the gap that it corrects, so the strength of the absorption near the edge is uncertain. r²SCAN+rVV10 misplaces the f levels of Ce, so the transitions from or to them are unreliable.", "Spin–orbit coupling, which is left out, narrows the band gap by 0.09 eV, and may move the onsets by as much.", "The remaining notes are on the crystal's structure and ground state.", "The crystal's relaxation moved far from the starting structure.", "Its Ce comes out tetravalent, with no moment, which is doubtful in a compound without N, O, F or Cl: in our tests Ce was trivalent in all 30 such compounds that had a gap and a measured structure, though most of their formulas ask for that. So the real crystal, if it exists, may have moments on Ce, and then a narrower gap or none, whatever the method's usual error."]}, "run_times": {"this_property": ["HSE06 single point with band energies (11 atoms, 45 k-points, bands at 6 k-points): 5.3 min on 16 vCPUs (Intel Xeon).", "r²SCAN+rVV10 single point with independent-particle optics (11 atoms, 100 k-points, 132 bands, k·p interpolation between the k-points): 37 s on 16 vCPUs (AMD EPYC).", "r²SCAN+rVV10 single point with independent-particle optics (11 atoms, 100 k-points, 1 k-point for the optics, 27 empty bands): 78 s on 16 vCPUs (Intel Xeon).", "Together these used 1.9 vCPU-hours."]}}